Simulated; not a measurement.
{"step": "CHCHCHCHCH* → CHCHCHCHC* + H*", "face": "Ru(0001)", "about": "Part of a network of reactions for the thermal atomic layer deposition of Ru on itself. The slab was cut from the crystal at rev-vdW-DF2's lattice (a = 2.711, c = 4.276 Å), and is 6.4 Å thick, with its lowest 50% of atoms held. In rev-vdW-DF2's tests of this slab with Cl, CO and an adatom, a finer k-mesh than the energies' moved an energy of adsorption by up to 0.01 eV (0.5%), a wider cell (where the site was the same) by 0.01 eV (0.6%), and more held layers by 0.07 eV (3.3%), where the percentages are of those energies' mean size.", "method": "Plane-wave PAW DFT in our DFT code. rev-vdW-DF2 made the structures and vibrations, from starts that learned potentials proposed, and r²SCAN+rVV10, optB88-vdW and RPBE are single points on those structures. optB88-vdW is close kin to rev-vdW-DF2, so their agreement shows little, and RPBE has no dispersion, so it binds large fragments too weakly. A star marks what is adsorbed. Each fragment is alone in its cell on a clean face, where a film that grows is crowded and rough. Energies are electronic, with no zero-point energy unless they say so. The slab is Ru64, with its lowest 32 atoms held, in a cell of 1.02 nm² by 22.5 Å, with a dipole correction. Its k-mesh is 2×2 shifted for structures and 3×3 shifted for energies, which are extrapolated from a Gaussian smearing of 0.2 eV. Each energy had a search for lower electronic states. rev-vdW-DF2's also tested for a magnet, and the other methods have spin only where it found one. Wavenumbers are with the slab held still, so by the reduced mass the stretch of a bond to one of its atoms is too low, by up to about half where that atom is much the lighter. Reactants and products are each at their lowest found, and apart, from runs that aren't among those timed here. Atoms count as bonded within 1.22 times the sum of their covalent radii plus 0.1 Å, and hollows of different stacking aren't told apart.", "search": "The learned potential PET-MAD began 18 scans and 40 guesses with the bonds half made, and refined the lowest, which it also tried at 24 other places. Another learned potential climbed from 32 copies of the lowest tops. DFT tried 3 of the lowest paths, and a lower one may exist. Moves between sites and conformers are taken to be faster than the step. One calculator jumped between all these structures, which is the likely cause of any warning on its trajectory's energy.", "known_errors": ["Against 15 barriers of small molecules on Ru, Rh, Ir and NiAl, derived from measurements (three are those of functionals that match molecular beams, one of them RPBE), the mean absolute error was 0.41 eV (46% of the mean size) in rev-vdW-DF2, 0.50 (55%) in r²SCAN+rVV10, 0.35 (39%) in optB88-vdW and 0.16 (18%) in RPBE. On average rev-vdW-DF2 put the 7 from the gas 0.56 eV (77%) too low, the 5 splittings on the surface 0.29 eV (31%) too low and the 3 recombinations 0.28 eV (22%) too high. In rev-vdW-DF2, 29 differences between them of over 0.2 eV (0.87 on average) were 58% off, and 86% had the right sign. So rev-vdW-DF2 missed our pass mark (0.2 eV and 25%, with differences under 50% off and 85% right in sign). RPBE met it. Trends between faces are barely tested. No measured case had a halogen, a precursor or a large ligand, or was on Mo or a silicide.", "A random 162 steps were searched again on PET-MAD alone, about three times as hard and from another seed. In rev-vdW-DF2 its top was over 0.1 eV lower (about 14% of a typical barrier) in 24, and that much higher in 11. Only 10 of the lower ones were converged saddles that lead to the products, and those were at most 0.5 eV lower.", "As a test of the program alone, VASP made r²SCAN+rVV10 single points on the same structures for 1099 steps of smaller fragments without spin. Its barriers differed from our DFT code's by a mean 0.004 eV (0.6% of their mean size), and by at most 0.03."], "outcome": "The top is a saddle that was converged on DFT's forces, with a negative curvature along its mode. DFT relaxations from its two sides gave the structures before and after it. Those could stop at 0.05 eV/Å, so either may be a shelf and no true minimum.", "top_above_the_reactants_eV": {"rev-vdW-DF2": 0.15, "r²SCAN+rVV10": 0.14, "optB88-vdW": 0.16, "RPBE": 0.14, "range": "0.02 eV, 14% of their mean size (0.02 eV without RPBE)"}, "reaction_energy_eV": {"rev-vdW-DF2": -0.48, "r²SCAN+rVV10": -0.52, "optB88-vdW": -0.46, "RPBE": -0.47, "range": "0.06 eV, 12% of their mean size (0.06 eV without RPBE)", "signs": "agree"}, "rates": {"about": "By transition-state theory, at kT/h over the highest in free energy of the top and the two sides, with no tunnelling, diffusion or count of equivalent paths. Where two fragments meet, a constant is per site, and is to be multiplied by both coverages. The adsorbate's atoms vibrate harmonically on a rigid slab, with imaginary modes and those under 50 cm⁻¹ raised to that, which understates the entropy of what is loosely bound.", "°C": [200, 300, 400], "forward": {"rev-vdW-DF2_zero_point_change_to_the_top_eV": -0.09, "rev-vdW-DF2_prefactor_over_the_top_at_300_°C_per_s": "9.4e+12", "log10_rate_constant_per_s": {"rev-vdW-DF2": [12.3, 12.5, 12.6], "r²SCAN+rVV10": [12.4, 12.5, 12.7], "optB88-vdW": [12.2, 12.4, 12.5], "RPBE": [12.3, 12.5, 12.6], "range": [0.2, 0.1, 0.2], "range_without_RPBE": [0.2, 0.1, 0.2]}}, "backward": {"rev-vdW-DF2_zero_point_change_to_the_top_eV": -0.02, "rev-vdW-DF2_prefactor_over_the_top_at_300_°C_per_s": "1.1e+13", "log10_rate_constant_per_s": {"rev-vdW-DF2": [6.5, 7.7, 8.5], "r²SCAN+rVV10": [6.1, 7.4, 8.2], "optB88-vdW": [6.5, 7.7, 8.5], "RPBE": [6.6, 7.8, 8.6], "range": [0.5, 0.4, 0.4], "range_without_RPBE": [0.4, 0.3, 0.3]}}}, "in_rev-vdW-DF2": {"apart": {"CHCHCHCHCH*": "C to 3 Ru (×2); H to 1 Ru (×2); C to 1 Ru (×2)", "CHCHCHCHC*": "C to 3 Ru (×2); C to 1 Ru (×2); H to 1 Ru", "H*": "H to 3 Ru"}, "along_the_path": {"before": {"eV_against_the_top_on_the_structures_mesh": -0.15, "parting_C1–H2_Å": 1.18, "bonded": "C to 3 Ru (×2); H to 1 Ru (×2); C to 1 Ru (×2)"}, "top": {"eV_against_the_top_on_the_structures_mesh": 0.0, "parting_C1–H2_Å": 1.54, "bonded": "C to 3 Ru (×2); H to 1 Ru (×2); C to 1 Ru (×2)"}, "after": {"eV_against_the_top_on_the_structures_mesh": -0.58, "parting_C1–H2_Å": 3.05, "bonded": "C to 3 Ru (×2); H to 3 Ru; C to 1 Ru (×2); H to 1 Ru"}}, "at_the_top": {"bonds_to_the_slab_Å": {"C1–Ru(s)": [2.01, 2.01, 2.14], "H2–Ru(s)": [1.68], "C3–Ru(s)": [2.23], "C7–Ru(s)": [2.22], "C9–Ru(s)": [2.04, 2.15, 2.17], "H10–Ru(s)": [1.91]}, "own_bonds_Å": {"C1–C3": 1.43, "C3–C5": 1.42, "C5–C7": 1.43, "C7–C9": 1.44, "C9–H10": 1.18}, "bader_charge_e": -0.87, "bader_charges_e": {"C1": -0.41, "C3": -0.08, "C5": -0.05, "C7": -0.08, "C9": -0.4}, "work_function_eV": {"clean": 5.3, "with_it": 4.49}, "d_band_centre_of_the_bonded_atoms_when_clean_eV": -1.46, "largest_move_of_a_slab_atom_Å": 0.18, "wavenumbers_cm-1": "760i 144 186 270 299 414 425 456 490 521 565 581 688 768 797 816 900 952 1085 1162 1182 1228 1345 1393 1413 1819 2201 3041 3050 3066", "structure_Å": "C1 0.00 0.00 1.36; H2 0.01 1.49 1.75; C3 0.95 -0.62 2.23; H4 1.69 -0.03 2.77; C5 0.92 -2.03 2.43; H6 1.77 -2.46 2.98; C7 -0.21 -2.87 2.23; H8 -0.27 -3.79 2.82; C9 -1.36 -2.43 1.48; H10 -2.34 -2.95 1.87; Ru(s) -1.38 -0.86 0.18; Ru(s) 1.45 -0.90 0.08; Ru(s) 0.03 1.53 0.07; Ru(s) 0.06 -3.28 0.07; Ru(s) -2.71 -3.25 0.03"}}, "run_times": ["a search for a fragment's poses with the learned potential PET-MAD (74 atoms): 186 s on 16 vCPUs (AMD EPYC).", "a search for a step's saddles with the learned potential PET-MAD (74 atoms): 512 s on 16 vCPUs (AMD EPYC).", "rev-vdW-DF2 search for a saddle and its ends in our DFT code, with the learned potential PET-MAD choosing the steps, 2 runs (74 atoms): 378 to 408 s each on 16 vCPUs (AMD EPYC).", "rev-vdW-DF2 relaxation of a slab in our DFT code (64 atoms): 29 s on 16 vCPUs (AMD EPYC).", "rev-vdW-DF2 single point on a slab in our DFT code, with a search for lower electronic states, 3 runs (64 to 74 atoms): 16 to 310 s each on 16 vCPUs (AMD EPYC).", "r²SCAN+rVV10 single point on a slab in our DFT code, with a search for lower electronic states, 2 runs (64 to 74 atoms): 104 to 130 s each on 16 vCPUs (AMD EPYC).", "optB88-vdW single point on a slab in our DFT code, with a search for lower electronic states, 2 runs (64 to 74 atoms): 32 to 40 s each on 16 vCPUs (AMD EPYC).", "RPBE single point on a slab in our DFT code, with a search for lower electronic states, 2 runs (64 to 74 atoms): 24 to 30 s each on 16 vCPUs (AMD EPYC).", "searches for saddles and their ends with a learned potential, and not DFT (74 atoms): 14 s on one shared H100.", "rev-vdW-DF2 force constants of an adsorbate by finite differences in our DFT code, 2 runs (74 atoms): 299 to 434 s each on 16 vCPUs (AMD EPYC)."]}